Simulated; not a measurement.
{"formula": "CoV2O6", "space_group": "C2/m", "property": "band gap", "method": {"name": "HSE06, without phonons or spin–orbit coupling", "program": "dft", "known_error": "In our tests on 44 magnetic insulators of 3d metals, HSE06 missed the measured gap, mostly an edge of absorption, by 0.7 eV on average, and was usually too wide."}, "notes": ["Whether the gap is direct is judged in the zone of the magnetic cell, which is twice as large as the crystal's primitive cell and folds its bands.", "Excitations within a partly filled d shell can absorb light far below this gap.", "The remaining notes are on the crystal's structure and ground state.", "r²SCAN+U can choose the wrong magnetic order, or give one to a crystal that really has none."], "caution": "The crystal's structure or ground state is in some doubt; see the notes after the results.", "values": {"band_gap_eV": 3.23, "gap_type": "indirect, but nearly direct", "least_direct_gap_eV": 3.25, "sizes_of_the_largest_moments_within_atomic_spheres_μB": {"Co": 2.59}}, "measured": ["Measured: ordered moment 4.77 μB (for Co, including a large orbital part, at 4 K, by neutron diffraction, on a powder).", "Measured: ordered moment 4.77 μB (for Co, 4 K, neutron powder diffraction)."], "structure": {"cell": {"a": 9.269, "b": 3.464, "c": 6.7, "beta": 110.84}, "sites": [["Co", "2a", 0, 0, 0], ["V", "4i", 0.1973, 0, 0.6609], ["O", "4i", 0.0408, 0, 0.7285], ["O", "4i", 0.3066, 0, 0.4343], ["O", "4i", 0.35, 0, 0.888]], "relaxed_in": "r²SCAN+U (U = 2.3 eV on Co and 1 eV on V)", "starting_structure": "a calculated one from the Materials Project"}, "ground_state": {"method": "r²SCAN+U", "program": "dft", "energy_above_hull_meV_per_atom": 0, "band_gap_eV": 2.38, "magnetic_order": "antiferromagnetic", "kind_of_order_is_decided_in_this_method": false}, "notes_on_the_results": {"notes": ["The remaining notes are on the crystal's structure and ground state.", "The magnetic order is undecided, since the lowest states are too close to rank with confidence.", "The gap depends on the order: in r²SCAN+U and on the same k-points, another state, with a net moment of 3.0 μB per formula unit, has a gap that is 0.09 eV narrower."]}, "run_times": {"this_property": ["HSE06 single point with band energies (18 atoms, 54 k-points, bands at 7 k-points, spin-polarised): 7.1 min on 16 vCPUs (AMD EPYC)."]}}